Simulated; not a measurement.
{"formula": "CsBiHg2S4", "space_group": "I222", "property": "effective masses", "method": {"name": "r²SCAN+rVV10 without spin–orbit coupling or phonons, as the bare bands' conductivity masses, averaged over each edge's carriers at 300 K", "program": "The DFT code and BoltzTraP2 26.3.1"}, "notes": ["A carrier's mass is the harmonic mean over directions.", "The distance to the next band is the least at one k-point, among the states within 0.1 eV of the edge.", "Spin–orbit coupling on its heavy atoms can change the masses markedly.", "Coordinates of k are in the reciprocal axes of the conventional cell.", "The remaining notes are on the crystal's structure and ground state.", "Without spin–orbit coupling, the gap in r²SCAN+rVV10 of a compound of Pb, Bi or Po can be far wider than the real one, as it is in PbTe and Bi₂Te₃.", "With spin–orbit coupling a gap in r²SCAN+rVV10 is usually too narrow, so it needn't be nearer the real one than the gap without."], "caution": "Some of these results are doubtful; see the notes after them.", "structure": {"cell": {"a": 6.929, "b": 8.097, "c": 8.852}, "sites": [["Cs", "2a", 0, 0, 0], ["Bi", "2c", 0, 0, 0.5], ["Hg", "4j", 0, 0.5, 0.1841], ["S", "8k", 0.2363, 0.1815, 0.3189]], "relaxed_in": "r²SCAN+rVV10", "starting_structure": "a calculated one from the Alexandria database"}, "values": {"electron_mass_mₑ": 0.51, "electron_masses_by_direction_mₑ": {"along a": 0.3, "along b": 0.54, "along c": 1.5}, "electron_density_of_states_mass_mₑ": 0.95, "effective_density_of_conduction_states_at_300_K_per_cm3": 2.3e+19, "conduction_bottom_at": "near k = (0.69, 0, 0)", "distance_to_the_next_conduction_band_eV": 0.63, "hole_mass_mₑ": 3.4, "hole_masses_by_direction_mₑ": {"along a": 2.4, "along c": 3.7, "along b": 4.8}, "hole_density_of_states_mass_mₑ": 8.3, "effective_density_of_valence_states_at_300_K_per_cm3": 6e+20, "valence_top_at": "near k = (0.17, 0, 0.36)", "distance_to_the_next_valence_band_eV": 0.72}, "ground_state": {"method": "r²SCAN+rVV10", "program": "dft", "energy_above_hull_meV_per_atom": 96, "magnetic_order": "none"}, "notes_on_the_results": {"on_the_method": {"known_error": "We have no test on bands as narrow as its holes', whose masses depend strongly on the functional, and whose real carriers often hop as small polarons."}}, "run_times": {"this_property": ["r²SCAN+rVV10 single point with band energies, 2 runs (8 atoms, 45 k-points): 13 s (bands at 2 k-points) and 28 s (bands at 46 k-points) on 4 vCPUs (Intel Xeon).", "r²SCAN+rVV10 single point with band energies, 5 runs (8 atoms, 45 k-points): from 20 s (bands at 173 k-points) to 38 s (bands at 320 k-points) on 16 vCPUs (Intel Xeon), summing to 2.3 min.", "BoltzTraP2, band interpolation and Boltzmann transport (8 atoms, 2 bands, 693 irreducible k-points): 16 s on 4 vCPUs (Intel Xeon).", "Together these used 40 vCPU-minutes."]}}